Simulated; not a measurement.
{"material": "amorphous Ti₀.₆Hf₀.₄O₂ on Ge", "family": "amorphous insulators on silicon, germanium and other cubic channels", "design": {"channel": "Ge", "host": "Ti", "guest": "Hf", "share": 0.4, "nitrogen": 0}, "what": "one cell of amorphous Ti₀.₆Hf₀.₄O₂", "formula": "Hf14Ti21O70", "method": "Quenched from the melt with the learned potential PET-MAD, which also gave the vibrations, and relaxed with its cell in r²SCAN (our DFT code). The gap with vibrations is from one snapshot, so its difference from the gap at rest is noisy. A gap is at Γ. It passes over one filled level for every 20 anions, and up to as many empty ones that are spread over fewer than ten atoms. The optical permittivity is from r²SCAN in VASP.", "check_against_measurements": {"summary": "This method failed its check, against internal photoemission from one group on 12 channels and photoemission from seven groups on silicon. Between channels, a change in the insulator's conduction edge over the channel's valence edge was 0.68 eV off (root mean square), where 0.5 was allowed and predicting no change gives 0.70. A change of insulator was 0.69 eV off for electrons, against 0.64, and 0.87 for holes, against 0.92. Without silica, both were about twice as far off as predicting no change. Against internal photoemission, the conduction edges of insulators other than silica lay 0.5 eV too low on silicon, on average, and 0.5 eV too high on germanium. Barriers for holes were 0.7 eV too high on average, and Al₂O₃'s and HfO₂'s on silicon 0.9 to 2.3 eV too high. Nine of the alloy channels weren't compared, SiGe among them. The channel's gap, which the barrier for electrons subtracts, is unchecked, as are the density, the permittivity and the bonds.", "properties": {}}, "caveats": ["By our own rule, a cell is partly crystallised if its cations' strongest Bragg peak is over half a perfect crystal's. Glassy ones have 0.15 to 0.4 of it, and some lie between.", "The hybrid's gaps of these glasses can miss those of real films by about 2 eV either way. Silica's is 9.9 eV against a measured 8.9 (Afanas'ev and Stesmans, 2000)."], "quench_ps": 14.1, "partly_crystallised": false, "density_g_cm3": 5.328, "optical_permittivity_zz": 4.321, "gap_ev": {"r2scan": 3.686, "hse06": 4.935, "dielectric_dependent_pbe0": 5.52, "dielectric_dependent_pbe0_with_vibrations": 5.211}, "cations": {"Hf": {"anions_around": 6.286, "median_bond_angstrom": 2.106}, "Ti": {"anions_around": 5.238, "median_bond_angstrom": 1.9}}, "largest_force_left_ev_angstrom": 0.035, "structure_from_learned_potential": {"lattice_angstrom": [[11.316, 0.0, 0.0], [0.0, 11.316, 0.0], [0.0, 0.0, 11.316]], "sites_fractional": [["Ti", 0.4198, 0.018, 0.8573], ["O", 0.9819, 0.7351, 0.2996], ["Ti", 0.8071, 0.6573, 0.7251], ["Ti", 0.7525, 0.0953, 0.9891], ["Hf", 0.5467, 0.4471, 0.7322], ["O", 0.9225, 0.6577, 0.8655], ["O", 0.4937, 0.8515, 0.8406], ["Ti", 0.9868, 0.5059, 0.8263], ["Ti", 0.9254, 0.7278, 0.4477], ["O", 0.0557, 0.3466, 0.7607], ["Ti", 0.956, 0.68, 0.1559], ["O", 0.4647, 0.502, 0.572], ["O", 0.567, 0.4496, 0.9099], ["O", 0.9692, 0.5621, 0.4581], ["O", 0.7288, 0.2133, 0.3491], ["O", 0.7296, 0.3511, 0.1344], ["O", 0.1164, 0.7137, 0.5203], ["Hf", 0.3598, 0.7397, 0.8523], ["O", 0.2994, 0.9041, 0.9354], ["O", 0.8941, 0.5225, 0.6972], ["O", 0.93, 0.0553, 0.2425], ["Ti", 0.6549, 0.1455, 0.746], ["O", 0.1046, 0.1469, 0.3933], ["Hf", 0.0461, 0.2169, 0.5556], ["Hf", 0.345, 0.1455, 0.153], ["O", 0.3451, 0.4214, 0.0562], ["Ti", 0.7548, 0.1146, 0.4678], ["O", 0.7462, 0.7946, 0.8326], ["O", 0.1484, 0.5195, 0.8767], ["O", 0.1184, 0.9489, 0.6354], ["O", 0.7608, 0.9846, 0.6931], ["O", 0.098, 0.4073, 0.1285], ["O", 0.9143, 0.0851, 0.4974], ["O", 0.1112, 0.9345, 0.2165], ["Hf", 0.9318, 0.9491, 0.6319], ["O", 0.6816, 0.1749, 0.5934], ["O", 0.4148, 0.0914, 0.3063], ["Ti", 0.0305, 0.0003, 0.3453], ["Hf", 0.2028, 0.5266, 0.0394], ["O", 0.3002, 0.3096, 0.267], ["O", 0.5553, 0.2614, 0.7923], ["O", 0.8646, 0.7757, 0.0697], ["Hf", 0.2243, 0.8283, 0.0976], ["Hf", 0.1222, 0.2918, 0.2759], ["O", 0.2098, 0.2586, 0.6206], ["Ti", 0.3664, 0.9378, 0.3186], ["O", 0.1985, 0.5075, 0.6293], ["O", 0.9411, 0.3283, 0.2795], ["Hf", 0.9017, 0.3757, 0.1086], ["O", 0.8669, 0.9828, 0.9911], ["O", 0.9195, 0.4014, 0.9277], ["O", 0.5302, 0.0303, 0.7185], ["O", 0.5425, 0.3653, 0.3342], ["Ti", 0.2179, 0.3782, 0.7196], ["Ti", 0.8989, 0.4155, 0.4183], ["O", 0.2988, 0.0525, 0.7714], ["O", 0.4427, 0.6169, 0.759], ["O", 0.6731, 0.1196, 0.1262], ["O", 0.2373, 0.7958, 0.7408], ["O", 0.362, 0.3789, 0.8008], ["Ti", 0.6384, 0.8201, 0.443], ["O", 0.0984, 0.3793, 0.437], ["O", 0.8847, 0.5424, 0.1533], ["O", 0.9004, 0.3151, 0.5382], ["Ti", 0.4245, 0.4031, 0.2244], ["Hf", 0.0245, 0.0426, 0.0838], ["O", 0.921, 0.199, 0.0401], ["O", 0.5621, 0.6413, 0.4444], ["O", 0.3022, 0.7787, 0.2545], ["O", 0.6399, 0.0294, 0.898], ["O", 0.4046, 0.1412, 0.9745], ["Ti", 0.1404, 0.5421, 0.4854], ["O", 0.3638, 0.7318, 0.5407], ["Hf", 0.4565, 0.3259, 0.9458], ["Hf", 0.1526, 0.9547, 0.8242], ["O", 0.4919, 0.2767, 0.1315], ["Hf", 0.3935, 0.6704, 0.3558], ["O", 0.8706, 0.7632, 0.6189], ["Ti", 0.8836, 0.8218, 0.9182], ["O", 0.7877, 0.1917, 0.8489], ["O", 0.2563, 0.5601, 0.3819], ["O", 0.6894, 0.97, 0.4377], ["Ti", 0.6333, 0.8983, 0.7474], ["O", 0.4443, 0.5598, 0.231], ["O", 0.4961, 0.8408, 0.3539], ["Ti", 0.6462, 0.2511, 0.2167], ["O", 0.9837, 0.1256, 0.7025], ["O", 0.0848, 0.8896, 0.9952], ["O", 0.975, 0.8877, 0.4598], ["O", 0.3312, 0.9685, 0.1501], ["O", 0.978, 0.8932, 0.7987], ["O", 0.7707, 0.7436, 0.4029], ["O", 0.7535, 0.4761, 0.4002], ["Hf", 0.9658, 0.2207, 0.8551], ["O", 0.6449, 0.388, 0.5933], ["O", 0.1636, 0.1593, 0.1507], ["Ti", 0.2131, 0.8281, 0.569], ["O", 0.1123, 0.6689, 0.107], ["O", 0.6585, 0.5963, 0.6964], ["O", 0.2604, 0.9241, 0.441], ["Ti", 0.6049, 0.4597, 0.4622], ["O", 0.0895, 0.1045, 0.9151], ["O", 0.598, 0.8088, 0.6081], ["Ti", 0.4946, 0.6624, 0.606], ["O", 0.3083, 0.6808, 0.0096]]}, "structure_after_r2scan": {"lattice_angstrom": [[11.212, -0.162, 0.132], [-0.162, 11.381, -0.157], [0.132, -0.157, 11.301]], "sites_fractional": [["Ti", 0.4219, 0.0152, 0.861], ["O", 0.9873, 0.7314, 0.2982], ["Ti", 0.8088, 0.6537, 0.7248], ["Ti", 0.7506, 0.0952, 0.997], ["Hf", 0.5438, 0.4449, 0.7267], ["O", 0.925, 0.6567, 0.8669], ["O", 0.4943, 0.8508, 0.8444], ["Ti", 0.9851, 0.5053, 0.8267], ["Ti", 0.9303, 0.7282, 0.4472], ["O", 0.0532, 0.345, 0.7518], ["Ti", 0.9484, 0.6794, 0.1548], ["O", 0.4617, 0.4993, 0.5699], ["O", 0.5673, 0.4521, 0.9043], ["O", 0.9717, 0.5636, 0.4594], ["O", 0.718, 0.2149, 0.3551], ["O", 0.7278, 0.3395, 0.1382], ["O", 0.1207, 0.719, 0.5139], ["Hf", 0.3569, 0.7394, 0.8519], ["O", 0.2969, 0.9024, 0.9391], ["O", 0.8941, 0.5173, 0.6986], ["O", 0.9225, 0.0588, 0.2451], ["Ti", 0.6569, 0.1425, 0.7534], ["O", 0.1047, 0.1528, 0.3929], ["Hf", 0.0444, 0.2254, 0.5578], ["Hf", 0.3454, 0.1481, 0.154], ["O", 0.3429, 0.4245, 0.0541], ["Ti", 0.7592, 0.1181, 0.4681], ["O", 0.7455, 0.7887, 0.8334], ["O", 0.1503, 0.5149, 0.8754], ["O", 0.1227, 0.9473, 0.6384], ["O", 0.7652, 0.9808, 0.6989], ["O", 0.0974, 0.4071, 0.1297], ["O", 0.9185, 0.0853, 0.4981], ["O", 0.1039, 0.9371, 0.2185], ["Hf", 0.9357, 0.9513, 0.6335], ["O", 0.6962, 0.1712, 0.6032], ["O", 0.4294, 0.0973, 0.2992], ["Ti", 0.0225, 0.0076, 0.3471], ["Hf", 0.2015, 0.528, 0.0382], ["O", 0.2999, 0.3114, 0.2645], ["O", 0.556, 0.2587, 0.7932], ["O", 0.8576, 0.7739, 0.0731], ["Hf", 0.2201, 0.8303, 0.1013], ["Hf", 0.1207, 0.2941, 0.2748], ["O", 0.2147, 0.2673, 0.6127], ["Ti", 0.3784, 0.9431, 0.3161], ["O", 0.1963, 0.5142, 0.6285], ["O", 0.9379, 0.3276, 0.2809], ["Hf", 0.9007, 0.3742, 0.1121], ["O", 0.8603, 0.9802, 0.996], ["O", 0.9225, 0.399, 0.9304], ["O", 0.5343, 0.0235, 0.7204], ["O", 0.5371, 0.3688, 0.3297], ["Ti", 0.2192, 0.3851, 0.715], ["Ti", 0.8976, 0.4161, 0.4212], ["O", 0.3038, 0.0462, 0.773], ["O", 0.4415, 0.6187, 0.7566], ["O", 0.6623, 0.1115, 0.1326], ["O", 0.2373, 0.7945, 0.7403], ["O", 0.3629, 0.3798, 0.7969], ["Ti", 0.642, 0.8193, 0.4417], ["O", 0.0972, 0.3831, 0.4375], ["O", 0.8779, 0.5396, 0.1569], ["O", 0.8948, 0.3133, 0.5364], ["Ti", 0.424, 0.4102, 0.2178], ["Hf", 0.0207, 0.0426, 0.0853], ["O", 0.9207, 0.1972, 0.0431], ["O", 0.5601, 0.6412, 0.4405], ["O", 0.3034, 0.7822, 0.2522], ["O", 0.6359, 0.0322, 0.9027], ["O", 0.4011, 0.1412, 0.9758], ["Ti", 0.1423, 0.5463, 0.4841], ["O", 0.3647, 0.7295, 0.5378], ["Hf", 0.4555, 0.3277, 0.9426], ["Hf", 0.1527, 0.9507, 0.8273], ["O", 0.4916, 0.2832, 0.1251], ["Hf", 0.3959, 0.6761, 0.3488], ["O", 0.8748, 0.758, 0.6199], ["Ti", 0.8812, 0.8203, 0.9216], ["O", 0.7903, 0.1889, 0.8552], ["O", 0.2587, 0.5602, 0.3748], ["O", 0.6946, 0.9706, 0.4437], ["Ti", 0.6353, 0.8935, 0.7484], ["O", 0.4502, 0.5656, 0.2233], ["O", 0.5044, 0.8418, 0.3473], ["Ti", 0.6366, 0.2453, 0.2226], ["O", 0.9856, 0.126, 0.7018], ["O", 0.0791, 0.8883, 0.9972], ["O", 0.9767, 0.8893, 0.46], ["O", 0.3277, 0.9725, 0.1535], ["O", 0.9753, 0.8937, 0.8003], ["O", 0.7745, 0.7447, 0.4017], ["O", 0.7543, 0.4784, 0.404], ["Hf", 0.9692, 0.2195, 0.8568], ["O", 0.633, 0.376, 0.5841], ["O", 0.1613, 0.1592, 0.1506], ["Ti", 0.2205, 0.8314, 0.5693], ["O", 0.1053, 0.6681, 0.1018], ["O", 0.6609, 0.5913, 0.6878], ["O", 0.2799, 0.9276, 0.4454], ["Ti", 0.6005, 0.4575, 0.4597], ["O", 0.0884, 0.1023, 0.9147], ["O", 0.6, 0.8057, 0.6076], ["Ti", 0.4919, 0.6598, 0.6019], ["O", 0.3071, 0.6826, 0.0103]]}, "run_times": ["r²SCAN and HSE06 on the channel's crystal in our DFT code (8 atoms): 44 s on 16 vCPUs (Intel Xeon).", "melt, quench and vibrations of the glass with PET-MAD, 6 runs (105 atoms): 894 to 1,101 s each on 4 vCPUs (Intel Xeon).", "r²SCAN relaxation of the glass in our DFT code, 6 runs (105 atoms): 194 to 494 s each on 16 vCPUs (AMD EPYC).", "levels of the glass in our DFT code, once with HSE06 and twice with dielectric-dependent PBE0, 6 runs (105 atoms): 345 to 821 s each on 16 vCPUs (AMD EPYC, Intel Xeon).", "melt and quench of the insulator on the channel with PET-MAD, 10 runs (224 atoms): 819 to 1,244 s each on 16 vCPUs (AMD EPYC, Intel Xeon).", "r²SCAN relaxation of the stack in our DFT code, 10 runs (224 atoms): 231 to 688 s each on 16 vCPUs (AMD EPYC, Intel Xeon)."]}